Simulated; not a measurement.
{"material": "AlN with Mg on 4.17% of the cation sites and O on 4.17% of the anion sites, stress-free", "series": ["AlN with n Mg on cation sites and n O on anion sites, in a cell of 48 formula units, stress-free: the number n changes", "Wurtzites with 2 Mg on cation sites and 2 O on anion sites, in a cell of 48 formula units, stress-free: the host changes", "AlN with 2 X on cation sites and 2 O on anion sites, in a cell of 48 formula units, stress-free: the element X changes"], "method": "Plane-wave PAW DFT in our DFT code, with static nuclei, in a neutral periodic cell of 48 formula units, Al46Mg2N46O2. Structures were searched with the learned potential PET-MAD, which also proposed the steps, and relaxed on r²SCAN+rVV10's forces at the k-point (¼, ¼, ¼). Values in r²SCAN, PBEsol and LDA are each relaxed again in that functional, on its own lattice, and HSE06's are single points on the r²SCAN+rVV10 structures. Energies, gaps and charges are taken on four k-points that include Γ, after a search for lower electronic states, which also tries spin in the main method, and in the others if the gap is narrow. A gap is between the last filled and the first empty level there, a defect's included. The smooth cutoff is centred at 570 eV, or 510 eV in HSE06. The cell's size and c/a are free, and it keeps its hexagonal or cubic shape. The cations are in one fixed quasi-random arrangement. Coordinations are Hoppe's effective ones, with their weighted bond lengths. PET-MAD tried each compensating vacancy or guest anion on each site in turn, separately in each stress-free phase. The layered structure is the wurtzite's own cell, relaxed with each column's mean buckling held at zero, so it needn't be a minimum. Rock salt and zinc blende have a quasi-random arrangement of their own. Two cells' levels are lined up by the mean electrostatic potential at their N atoms. There is no vibrational, surface or interface energy.", "known_errors": ["The checks against measurements give mean differences, for r²SCAN+rVV10 unless another method is named. Our marks were set beforehand. A value's is in brackets, and changes between compositions or stresses have to be within 50% of their size, with 80% going the right way.", "The lattice constant a, against AlScN and GaScN films: 0.8% off on 13 values (mark 1%); the changes are 31% off; 9 of 9 go the right way. This met our marks.", "The ratio c/a, against AlScN, AlBN, GaScN and ZnMgO films: 0.9% off on 20 values (mark 1.5%); the changes are 33% off; 12 of 12 go the right way. This met our marks.", "The HSE06 gap, against AlScN, AlBN, AlYN and ZnMgO films: 12% off on 13 values (mark 10%); the changes are 39% off; 7 of 8 go the right way. This missed our marks.", "The dopant's share past which rock salt is lower than wurtzite, against where it first appears in films: 33% off on 4 values (mark 25%). This missed our marks. It's 49% against 35 to 40% in AlScN, 37% against 58% in ZnMgO, and 19% against 30% in AlCrN.", "Other dopants weren't checked, nor the effects of vacancies or strain.", "VASP's r²SCAN+rVV10 differs by 1% on 7 energies (of 339 meV per formula unit on average).", "In undoped crystals, on 33 energies (of 350 meV per formula unit on average), the differences from the RPA are 3% for r²SCAN+rVV10, 5% for r²SCAN, 9% for PBEsol, 6% for LDA and 4% for HSE06.", "A doped cell's stress-free phases are searched twice, the second time harder. So a lower form may remain.", "Another quasi-random arrangement of the dopants changed 36 energies between phases by 5% on average, and 27 meV per formula unit at most."], "energy_over_the_wurtzite_phase_meV_per_formula_unit": {"layered hexagonal (held flat)": {"r²SCAN+rVV10": 193.8, "r²SCAN": 203.8, "PBEsol": 163.2, "LDA": 158.8, "HSE06": 193.0, "methods_agree_on_the_sign": "yes"}, "rock salt": {"r²SCAN+rVV10": 274.7, "r²SCAN": 315.9, "PBEsol": 188.1, "LDA": 171.7, "HSE06": 268.1, "methods_agree_on_the_sign": "yes"}, "zinc blende": {"r²SCAN+rVV10": 50.5, "r²SCAN": 50.8, "PBEsol": 46.8, "LDA": 47.4, "HSE06": 54.7, "methods_agree_on_the_sign": "yes"}}, "lowest_of_these": {"r²SCAN+rVV10": "wurtzite", "r²SCAN": "wurtzite", "PBEsol": "wurtzite", "LDA": "wurtzite", "HSE06": "wurtzite"}, "changes": {"from": "AlN, stress-free", "the layered hexagonal (held flat) phase's energy over the wurtzite phase's, in meV per formula unit": {"r²SCAN+rVV10": -23.6, "r²SCAN": -23.6, "PBEsol": -21.5, "LDA": -22.4, "HSE06": -22.9, "methods_agree_on_the_sign": "yes"}, "the rock salt phase's energy over the wurtzite phase's, in meV per formula unit": {"r²SCAN+rVV10": -26.2, "r²SCAN": -26.3, "PBEsol": -20.6, "LDA": -22.3, "HSE06": -22.3, "methods_agree_on_the_sign": "yes"}, "the zinc blende phase's energy over the wurtzite phase's, in meV per formula unit": {"r²SCAN+rVV10": 2.6, "r²SCAN": 2.5, "PBEsol": 2.3, "LDA": 2.3, "HSE06": 2.4, "methods_agree_on_the_sign": "yes"}, "the wurtzite phase's gap, in eV": {"r²SCAN+rVV10": -0.32, "r²SCAN": -0.31, "PBEsol": -0.3, "LDA": -0.33, "HSE06": -0.31, "methods_agree_on_the_sign": "yes"}, "the wurtzite phase's last filled and first empty levels, in eV": {"HSE06": [0.05, -0.26]}}, "phases": {"wurtzite": {"search": "PET-MAD relaxed 171 starts, of which 171 kept this phase, and r²SCAN+rVV10 refined 12.", "r²SCAN+rVV10": {"a_A": 3.112, "c_A": 4.976, "c_over_a": 1.599, "mean_u": 0.3823, "least_and_most_buckling_of_a_column_A": [0.51, 0.61], "volume_per_cation_site_A3": 20.86, "by_element": {"Al": {"coordination": 4.0, "bond_A": 1.887, "bader_charge_e": 2.5}, "Mg": {"coordination": 4.0, "bond_A": 2.02, "bader_charge_e": 1.7}, "N": {"coordination": 4.0, "bond_A": 1.889, "bader_charge_e": -2.5}, "O": {"coordination": 3.8, "bond_A": 1.926, "bader_charge_e": -1.78}}}, "r²SCAN": {"a_A": 3.115, "c_A": 4.983}, "PBEsol": {"a_A": 3.122, "c_A": 4.986}, "LDA": {"a_A": 3.097, "c_A": 4.948}, "gap_eV": {"r²SCAN+rVV10": 4.57, "r²SCAN": 4.59, "PBEsol": 3.81, "LDA": 4.09, "HSE06": 5.32}, "lowest_sites_found": [{"what": "O", "bonded_sites": ["Al", "Al", "Al", "Mg"], "nearest_dopant_A": 1.9}, {"what": "O", "bonded_sites": ["Al", "Al", "Al", "Mg"], "nearest_dopant_A": 1.9}]}, "layered hexagonal (held flat)": {"r²SCAN+rVV10": {"a_A": 3.296, "c_A": 4.146, "c_over_a": 1.258, "mean_u": 0.5, "least_and_most_buckling_of_a_column_A": [0.0, 0.0], "volume_per_cation_site_A3": 19.5, "by_element": {"Al": {"coordination": 4.7, "bond_A": 1.943, "bader_charge_e": 2.53}, "Mg": {"coordination": 4.9, "bond_A": 2.055, "bader_charge_e": 1.71}, "N": {"coordination": 4.7, "bond_A": 1.945, "bader_charge_e": -2.53}, "O": {"coordination": 4.2, "bond_A": 1.963, "bader_charge_e": -1.79}}}, "r²SCAN": {"a_A": 3.299, "c_A": 4.152}, "PBEsol": {"a_A": 3.308, "c_A": 4.154}, "LDA": {"a_A": 3.283, "c_A": 4.112}, "gap_eV": {"r²SCAN+rVV10": 3.9, "r²SCAN": 3.92, "PBEsol": 3.2, "LDA": 3.48, "HSE06": 4.64}, "last_filled_and_first_empty_levels'_shifts_from_the_wurtzite_phase_eV": {"HSE06": [1.06, 0.37]}}, "rock salt": {"search": "PET-MAD relaxed 171 starts, of which 171 kept this phase, and r²SCAN+rVV10 refined 15.", "r²SCAN+rVV10": {"a_A": 4.043, "volume_per_cation_site_A3": 16.53, "by_element": {"Al": {"coordination": 6.0, "bond_A": 2.017, "bader_charge_e": 2.54}, "Mg": {"coordination": 6.0, "bond_A": 2.09, "bader_charge_e": 1.72}, "O": {"coordination": 5.9, "bond_A": 2.072, "bader_charge_e": -1.8}, "N": {"coordination": 6.0, "bond_A": 2.018, "bader_charge_e": -2.54}}}, "r²SCAN": {"a_A": 4.048}, "PBEsol": {"a_A": 4.055}, "LDA": {"a_A": 4.02}, "gap_eV": {"r²SCAN+rVV10": 5.38, "r²SCAN": 5.37, "PBEsol": 4.39, "LDA": 4.54, "HSE06": 5.96}, "last_filled_and_first_empty_levels'_shifts_from_the_wurtzite_phase_eV": {"HSE06": [0.77, 1.42]}, "lowest_sites_found": [{"what": "O", "bonded_sites": ["Al", "Al", "Al", "Al", "Al", "Mg"], "nearest_dopant_A": 2.0}, {"what": "O", "bonded_sites": ["Al", "Al", "Al", "Al", "Al", "Mg"], "nearest_dopant_A": 2.0}]}, "zinc blende": {"search": "PET-MAD relaxed 171 starts, of which 171 kept this phase, and r²SCAN+rVV10 refined 10.", "r²SCAN+rVV10": {"a_A": 4.374, "volume_per_cation_site_A3": 20.93, "by_element": {"Al": {"coordination": 4.0, "bond_A": 1.888, "bader_charge_e": 2.49}, "Mg": {"coordination": 4.0, "bond_A": 2.021, "bader_charge_e": 1.69}, "N": {"coordination": 4.0, "bond_A": 1.89, "bader_charge_e": -2.49}, "O": {"coordination": 3.8, "bond_A": 1.925, "bader_charge_e": -1.78}}}, "r²SCAN": {"a_A": 4.379}, "PBEsol": {"a_A": 4.386}, "LDA": {"a_A": 4.351}, "gap_eV": {"r²SCAN+rVV10": 3.67, "r²SCAN": 3.71, "PBEsol": 2.98, "LDA": 3.02, "HSE06": 4.34}, "last_filled_and_first_empty_levels'_shifts_from_the_wurtzite_phase_eV": {"HSE06": [-0.04, -1.03]}, "lowest_sites_found": [{"what": "O", "bonded_sites": ["Al", "Al", "Al", "Mg"], "nearest_dopant_A": 1.9}, {"what": "O", "bonded_sites": ["Al", "Al", "Al", "Mg"], "nearest_dopant_A": 1.9}]}}, "r²SCAN+rVV10_structure_of_the_wurtzite_phase": {"cell_A": [[9.336, 0.0, 0.0], [0.0, 10.78, 0.0], [0.0, 0.0, 9.951]], "fractional_positions": {"Al": "0.9998 0.0003 0.0000; 0.1662 0.2507 0.9997; 0.0011 0.1667 0.2503; 0.1662 0.4176 0.2502; 0.0004 0.9988 0.4992; 0.1676 0.2518 0.4995; 0.0006 0.1664 0.7490; 0.1667 0.4169 0.7495; 0.0004 0.5007 0.9995; 0.1664 0.7494 0.0003; 0.0004 0.6684 0.2504; 0.1645 0.9154 0.2498; 0.9988 0.5002 0.5001; 0.1640 0.7502 0.4999; 0.0003 0.6666 0.7499; 0.1675 0.9170 0.7511; 0.3325 0.0004 0.0002; 0.4998 0.2492 0.9996; 0.3323 0.1692 0.2507; 0.4963 0.4132 0.2509; 0.4989 0.2522 0.5002; 0.3329 0.1658 0.7508; 0.4989 0.4164 0.7508; 0.3327 0.5008 0.9997; 0.4981 0.7502 0.0018; 0.3321 0.6685 0.2503; 0.4998 0.9158 0.2426; 0.3333 0.5012 0.4994; 0.5024 0.7451 0.5021; 0.3325 0.6675 0.7496; 0.4984 0.9178 0.7544; 0.6676 0.9998 0.0009; 0.8337 0.2485 0.9996; 0.6663 0.1659 0.2502; 0.8372 0.4126 0.2505; 0.6710 0.0005 0.5004; 0.8329 0.2491 0.5001; 0.6657 0.1664 0.7495; 0.8340 0.4156 0.7509; 0.6668 0.4984 0.9930; 0.8359 0.7514 0.0006; 0.8361 0.9163 0.2496; 0.6676 0.5012 0.5047; 0.8336 0.7495 0.5015; 0.6671 0.6677 0.7503; 0.8337 0.9172 0.7498", "Mg": "0.3308 0.0015 0.4980; 0.6682 0.6679 0.2488", "N": "0.0002 0.0025 0.1899; 0.1655 0.2521 0.1900; 0.9998 0.1673 0.4412; 0.1656 0.4193 0.4407; 0.0000 0.0002 0.6908; 0.1667 0.2506 0.6910; 0.0001 0.1670 0.9400; 0.1666 0.4174 0.9408; 0.9977 0.5003 0.1907; 0.1667 0.7484 0.1900; 0.9986 0.6649 0.4416; 0.1561 0.9105 0.4364; 0.9991 0.4993 0.6910; 0.1662 0.7499 0.6911; 0.0005 0.6658 0.9396; 0.1657 0.9161 0.9431; 0.3331 0.0017 0.1943; 0.5014 0.2501 0.1898; 0.3343 0.1789 0.4369; 0.5030 0.4198 0.4396; 0.3342 0.9998 0.7019; 0.4998 0.2508 0.6915; 0.3329 0.1679 0.9428; 0.4995 0.4166 0.9424; 0.3351 0.5004 0.1912; 0.4899 0.7537 0.1888; 0.3339 0.6687 0.4419; 0.3338 0.5003 0.6904; 0.4996 0.7521 0.6918; 0.3331 0.6663 0.9396; 0.5012 0.9169 0.9444; 0.6670 0.9999 0.1925; 0.8328 0.2491 0.1908; 0.6648 0.1655 0.4411; 0.8311 0.4162 0.4394; 0.6648 0.9993 0.6893; 0.8328 0.2496 0.6907; 0.6666 0.1663 0.9406; 0.8336 0.4158 0.9425; 0.8444 0.7550 0.1869; 0.6679 0.6654 0.4524; 0.8318 0.9163 0.4412; 0.6668 0.4990 0.6956; 0.8341 0.7506 0.6932; 0.6667 0.6659 0.9445; 0.8330 0.9179 0.9398", "O": "0.5130 0.9098 0.4352; 0.6670 0.4859 0.1846"}}, "run_times": ["one phase's search with PET-MAD, and its r²SCAN+rVV10 relaxations in our DFT code, 6 runs (96 atoms): 353 to 1,097 s each on 8 vCPUs (AMD EPYC, Intel Xeon).", "one route's r²SCAN+rVV10 relaxations and elastic bands in our DFT code, with starts and steps from PET-MAD (96 atoms): 470 s on 8 vCPUs (AMD EPYC).", "r²SCAN+rVV10 single points in our DFT code, with a search for lower electronic states and Bader charges (96 atoms): 589 s on 8 vCPUs (Intel Xeon).", "the phases, bands and saddle relaxed again in r²SCAN, in our DFT code, with steps from PET-MAD (96 atoms): 499 s on 8 vCPUs (Intel Xeon).", "r²SCAN single points in our DFT code, with a search for lower electronic states (96 atoms): 73 s on 8 vCPUs (AMD EPYC).", "the phases, bands and saddle relaxed again in PBEsol, in our DFT code, with steps from PET-MAD (96 atoms): 386 s on 8 vCPUs (Intel Xeon).", "PBEsol single points in our DFT code, with a search for lower electronic states (96 atoms): 82 s on 8 vCPUs (Intel Xeon).", "the phases, bands and saddle relaxed again in LDA, in our DFT code, with steps from PET-MAD (96 atoms): 340 s on 8 vCPUs (Intel Xeon).", "LDA single points in our DFT code, with a search for lower electronic states (96 atoms): 145 s on 8 vCPUs (Intel Xeon).", "HSE06 single points in our DFT code, with a search for lower electronic states (96 atoms): 1,298 s on 16 vCPUs (Intel Xeon)."]}